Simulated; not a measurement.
{"formula": "CrF5", "space_group": "Pbcm", "property": "magnetic ordering temperature, exchange couplings and magnons", "method": {"name": "r²SCAN+U+rVV10 (U = 1 eV on Cr) fit to collinear orders' energies, with a classical Monte Carlo", "program": "The DFT code and UppASD 6.0.2", "known_error": "On oxides and fluorides with a U it was mostly too low, and came within a quarter of the measured ordering temperature for 7 of 9 in our first test but only 1 of 11 in a second, where it gave 0.1 to 2 times the measured one, and it was far too high for a ferromagnetic iodide."}, "notes": ["The couplings are from the energies of collinear orders, with the relaxed crystal held. 14 runs were made, in cells of up to 48 atoms. The k-meshes have 18 to 45 points.", "The magnons are from linear spin-wave theory without anisotropy.", "The Curie–Weiss temperature is much rougher than an ordering temperature, and can have the wrong sign where couplings compete.", "A coupling's neighbours are the number of such pairs that an atom of its first site has, on average.", "With the same couplings, quantum spins S would have mean-field and Curie–Weiss temperatures (S + 1)/S times as large as these classical ones.", "With a U the couplings and magnons may still be too strong. Classical spins order too low, which can hide that in the temperature.", "The remaining notes are on the crystal's structure and ground state.", "In our tests on five chlorides and bromides, the gap in r²SCAN with a U was up to 1.5 eV too narrow. We have tested no fluoride, whose gap may be several eV too narrow.", "r²SCAN+U+rVV10 can choose the wrong magnetic order, or give one to a crystal that really has none."], "structure": {"cell": {"a": 7.473, "b": 7.51, "c": 5.499}, "sites": [["Cr", "4d", 0.2409, 0.0886, 0.25], ["F", "4c", 0.1511, 0.25, 0], ["F", "4d", 0.0243, 0.0217, 0.25], ["F", "4d", 0.4196, 0.2277, 0.25], ["F", "8e", 0.3141, 0.5506, 0.5253]], "relaxed_in": "r²SCAN+U+rVV10 (U = 1 eV on Cr)", "starting_structure": "a calculated one from the Materials Project"}, "values": {"neel_temperature_K": 6.0, "mean_field_temperature_K": 16, "curie_weiss_temperature_K": -11, "model_keeps_the_order": true, "magnon_bandwidth_meV": 9.4, "fastest_magnon_speed_km_per_s": 2.5, "slowest_magnon_speed_km_per_s": 1.1, "mean_spins_with_what_they_induce_μB": {"Cr": 1.0}, "chief_couplings": [{"pair": "Cr–Cr", "distance_Å": 3.67, "neighbours": 2, "spins": "opposed", "J_meV": -1.89}, {"pair": "Cr–Cr", "distance_Å": 4.72, "neighbours": 2, "spins": "opposed", "J_meV": 0.11}, {"pair": "Cr–Cr", "distance_Å": 4.93, "neighbours": 2, "spins": "opposed", "J_meV": 0.02}, {"pair": "Cr–Cr", "distance_Å": 5.2, "neighbours": 2, "spins": "parallel", "J_meV": 0.14}, {"pair": "Cr–Cr", "distance_Å": 5.39, "neighbours": 2, "spins": "parallel", "J_meV": 0.28}, {"pair": "Cr–Cr", "distance_Å": 5.5, "neighbours": 2, "spins": "parallel", "J_meV": -0.12}, {"pair": "Cr–Cr", "distance_Å": 5.78, "neighbours": 2, "spins": "opposed", "J_meV": 0.02}]}, "ground_state": {"method": "r²SCAN+U+rVV10", "program": "dft", "energy_above_hull_meV_per_atom": 0, "magnetic_order": "antiferromagnetic"}, "notes_on_the_results": {"notes": ["They are fitted to E = −Σ J e·e over pairs of unit vectors, so a positive J favours parallel spins. There are 7 couplings, out to 5.8 Å, which take in those of longer bonds. The fit misses the energies by 0.01 meV per spin, where those energies span 4.6 meV per spin.", "All of one atom's couplings add up to: Cr +4.09 meV. In such a sum each counts as positive where it favours this order. In the model, parallel spins lie 3.5 meV per spin above this order, with the structure held.", "In the model this order is stable against every small turn, so no spiral, canting or other order lies lower."]}, "run_times": {"this_property": ["r²SCAN+U+rVV10 single point, 14 runs (spin-polarised): from 21 s (24 atoms, 45 k-points) to 81 s (48 atoms, 3×3×3 k-mesh) on 16 vCPUs, summing to 11 min.", "UppASD, classical Heisenberg Monte Carlo temperature scan with the model's ground state and spin waves (4 spins and 28 couplings per cell, supercells of some thousands of spins): 16 s on 16 vCPUs (Intel Xeon).", "Together these used 2.9 vCPU-hours."]}}